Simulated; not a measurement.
{"formula": "MgAl2S4", "space_group": "I-4", "property": "band gap under pressure", "method": {"name": "r²SCAN, from cells of slightly less and more volume with the shape and atoms relaxed, at 0 K", "program": "dft", "known_error": "In our tests of r²SCAN on nine mostly stiff crystals without moments, the gap's dE/d ln V was on average 1.0 eV from the measured one and its dE/dP 7 meV per GPa, though a soft crystal's error per GPa can be many times that."}, "notes": ["The remaining notes are on the crystal's structure and ground state.", "The gap in r²SCAN is typically 20 to 30% too narrow, by our tests."], "structure": {"cell": {"a": 5.525, "c": 10.157}, "sites": [["Mg", "2a", 0, 0, 0], ["Al", "2b", 0, 0, 0.5], ["Al", "2c", 0, 0.5, 0.25], ["S", "8g", 0.2275, 0.242, 0.3696]], "relaxed_in": "r²SCAN", "starting_structure": "a calculated one from the Open Quantum Materials Database"}, "values": {"gap_slope_with_pressure_meV_per_GPa": -33.3, "gap_slope_with_log_volume_eV": 1.48, "least_direct_gap_slope_with_log_volume_eV": 2.65, "hydrostatic_bulk_modulus_GPa": 44.4}, "ground_state": {"method": "r²SCAN", "program": "dft", "energy_above_hull_meV_per_atom": 7, "band_gap_eV": 3.84, "magnetic_order": "none"}, "notes_on_the_results": {"notes": ["With 2% less and more volume (steps of 0.02 in ln V), and the shape and atoms relaxed, the pressure changes by +0.93 and −0.85 GPa, which is a bulk modulus of 44.4 GPa. Each 1% of volume changes a by 0.37% and c by 0.26%.", "The r²SCAN gap changes by −31 meV when squeezed and by +28 meV when stretched, so dE/d ln V is 1.48 eV and dE/dP is −33.3 meV per GPa.", "The least direct gap changes by −53 meV when squeezed and by +53 meV when stretched, so its dE/d ln V is 2.65 eV and its dE/dP is −59.7 meV per GPa.", "The remaining notes are on the crystal's structure and ground state.", "The crystal lies 7 meV per atom above another structure of this formula, a measured one (COD 1536643) in space group Pnma."]}, "run_times": {"this_property": ["r²SCAN relaxation in a fixed cell, 5 runs (7 atoms, 245 k-points): from 6 s (2 steps) to 12 s (4 steps) on 16 vCPUs (AMD EPYC), summing to 38 s.", "r²SCAN single point with band energies, 3 runs (7 atoms, bands at 26 k-points): from 6 s (75 k-points) to 7 s (4×4×4 k-mesh) on 4 vCPUs (AMD EPYC), summing to 19 s.", "Together these used 11 vCPU-minutes."]}}